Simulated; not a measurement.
{"material": "In₀.₈₁₂₅Al₀.₁₈₇₅As/ZnS₀.₂₅Te₀.₇₅ on InP(110)", "family": "junctions between semiconductors of different families", "design": {"substrate": "InP", "face": "110", "first": "In0.8125Al0.1875As", "second": "ZnS0.25Te0.75"}, "junction": "In₀.₈₁₂₅Al₀.₁₈₇₅As/ZnS₀.₂₅Te₀.₇₅ on InP(110)", "substrate": "InP", "face": "110", "method": "VASP. Each layer is strained to the substrate's lattice and relaxed in r²SCAN+rVV10. Its band edges are HSE06's, plus the shift that spin–orbit coupling gives the valence edge in r²SCAN. A superlattice of the two, relaxed in r²SCAN, lines them up. An alloy's conduction edge is the centre of its lowest unfolded valley. Its valence edge comes from the centre of its cell's three top levels, split again by the standard three-band formula, with its parents' calculated splitting under this strain and the cell's own strength of spin–orbit coupling.", "check_against_measurements": {"summary": "Against 14 measured junctions between families, the barrier for holes missed by 0.38 eV on average and by up to 0.75. Ten have germanium or its tin alloy as one side, six of them from one laboratory, and all ten steps came out too large in size. Only two join a III–V to a II–VI, and both came out about 0.2 eV too small. The other two, with silicon and copper chloride, came out 0.6 eV too small, and silicon-rich layers were left out of these rules after that was seen. Ten were measured on (001), where the offset depends on the interface's make-up, and all were calculated on (110). Barriers for electrons missed by 0.34 on average, their changes were no better than predicting none, and the gaps weren't scored.", "properties": {"barrier for holes": {"bar": "missed, with values 0.38 eV off on average against a bar of 0.34, though its error in a change is 0.17 where predicting no change has 0.49", "least_change_taken_as_resolved": "0.65 eV"}}, "failed": {"barrier for electrons": "an error in a change of 0.34 eV, against a bar of 0.17 and 0.33 for predicting no change"}}, "limits": "The atoms are at rest and the interfaces abrupt. Each layer is taken as coherent and uniform, whether or not it could be grown so. This method's gaps are mostly too small, by up to about 0.3 eV in cubic III–V compounds, 0.5 in cubic II–VI ones and 0.9 in ZnO, so it can close a narrow gap that is really open. Real interfaces between families mix and dope each other, which is left out. Against the centre of the top levels in cells of 256 atoms, in r²SCAN without spin–orbit coupling, an alloy's valence edge was mostly within 0.04 eV, but up to 0.12 too low in alloys of very unlike anions, whose highest, partly localised level lay up to 0.18 above it. The small cell also mixes the valleys, so the conduction edge can lie 0.3 eV above the cell's lowest level, and is then uncertain by about 0.1.", "definition": "A barrier is the step in energy that a carrier meets in passing from the first layer into the second, as the mean of the superlattice's two interfaces. For electrons it is the second layer's conduction edge less the first's, and for holes the first layer's valence edge less the second's.", "barriers_eV": {"HSE06": {"electrons": 0.769, "holes": 0.409}, "HSE06 with spin–orbit coupling": {"electrons": 0.769, "holes": 0.262}}, "alignment_as_calculated": "of type I, with both carriers in the first layer, though its smaller barrier is near enough to zero for the method's error to change the type", "first_layer": {"material": "In0.8125Al0.1875As", "cell": "one special quasirandom structure of 32 atoms", "unstrained_a_by_Vegards_law_A": 6.007, "mean_strain_in_plane_percent": -2.03, "strain_along_growth_axis_percent": 1.42, "mean_tensile_stress_in_plane_GPa": -2.5, "mean_bond_lengths_A": {"Al–As": 2.456, "In–As": 2.609}, "band_gap_eV": {"HSE06": 0.855, "HSE06 with spin–orbit coupling": 0.773}, "HSE06_valleys_above_conduction_edge_eV": {"Γ": [0.0], "L": [1.05, 1.05, 0.72, 0.72], "X": [1.2, 1.17, 0.91], "Δ": [1.26, 1.25, 1.02]}, "splitting_of_top_two_valence_bands_from_its_parents_under_this_strain_eV": 0.125, "small_cells_own_highest_level_above_the_valence_edge_eV": -0.003, "structure_before_relaxing": {"cell_A": [[8.323, 0.0, 0.0], [0.0, 11.77, 0.0], [0.0, 0.0, 8.6]], "symbols": ["In", "As", "In", "As", "In", "As", "In", "As", "In", "As", "In", "As", "In", "As", "In", "As", "In", "As", "In", "As", "Al", "As", "Al", "As", "In", "As", "In", "As", "Al", "As", "In", "As"], "positions_A": [[0.0, 0.0, 1.075], [0.0, 1.471, 3.225], [2.081, 2.942, 3.225], [2.081, 4.414, 1.075], [0.0, 0.0, 5.375], [0.0, 1.471, 7.525], [2.081, 2.942, 7.525], [2.081, 4.414, 5.375], [0.0, 5.885, 1.075], [0.0, 7.356, 3.225], [2.081, 8.828, 3.225], [2.081, 10.299, 1.075], [0.0, 5.885, 5.375], [0.0, 7.356, 7.525], [2.081, 8.828, 7.525], [2.081, 10.299, 5.375], [4.161, 0.0, 1.075], [4.161, 1.471, 3.225], [6.242, 2.942, 3.225], [6.242, 4.414, 1.075], [4.161, 0.0, 5.375], [4.161, 1.471, 7.525], [6.242, 2.942, 7.525], [6.242, 4.414, 5.375], [4.161, 5.885, 1.075], [4.161, 7.356, 3.225], [6.242, 8.828, 3.225], [6.242, 10.299, 1.075], [4.161, 5.885, 5.375], [4.161, 7.356, 7.525], [6.242, 8.828, 7.525], [6.242, 10.299, 5.375]]}, "structure_after_relaxing": {"cell_A": [[8.323, 0.0, 0.0], [0.0, 11.77, 0.0], [0.0, 0.0, 8.616]], "symbols": ["In", "As", "In", "As", "In", "As", "In", "As", "In", "As", "In", "As", "In", "As", "In", "As", "In", "As", "In", "As", "Al", "As", "Al", "As", "In", "As", "In", "As", "Al", "As", "In", "As"], "positions_A": [[-0.016, 0.046, 1.052], [-0.0, 1.483, 3.235], [2.122, 2.962, 3.271], [2.09, 4.368, 1.079], [-0.014, 0.05, 5.403], [-0.097, 1.572, 7.527], [2.118, 2.958, 7.502], [2.176, 4.487, 5.387], [-0.028, 5.871, 1.06], [-0.008, 7.336, 3.238], [2.123, 8.842, 3.272], [2.092, 10.281, 1.072], [-0.025, 5.878, 5.401], [0.001, 7.367, 7.532], [2.121, 8.854, 7.503], [2.18, 10.4, 5.396], [4.176, 0.053, 1.056], [4.165, 1.363, 3.334], [6.203, 2.97, 3.267], [6.225, 4.276, 0.973], [4.178, 0.039, 5.401], [4.261, 1.452, 7.432], [6.204, 2.95, 7.505], [6.142, 4.393, 5.491], [4.183, 5.882, 1.062], [4.175, 7.217, 3.338], [6.204, 8.842, 3.27], [6.23, 10.254, 1.077], [4.182, 5.865, 5.403], [4.16, 7.246, 7.433], [6.202, 8.847, 7.501], [6.144, 10.374, 5.385]]}}, "second_layer": {"material": "ZnS0.25Te0.75", "cell": "one special quasirandom structure of 32 atoms", "unstrained_a_by_Vegards_law_A": 5.908, "mean_strain_in_plane_percent": -0.39, "strain_along_growth_axis_percent": 0.33, "mean_tensile_stress_in_plane_GPa": -0.4, "mean_bond_lengths_A": {"Zn–S": 2.386, "Zn–Te": 2.617}, "band_gap_eV": {"HSE06": 2.032, "HSE06 with spin–orbit coupling": 1.804}, "HSE06_valleys_above_conduction_edge_eV": {"Γ": [0.0], "L": [0.83, 0.82, 0.78, 0.81], "X": [1.04, 1.05, 0.94], "Δ": [1.07, 1.06, 0.97]}, "splitting_of_top_two_valence_bands_from_its_parents_under_this_strain_eV": 0.027, "small_cells_own_highest_level_above_the_valence_edge_eV": 0.041, "structure_before_relaxing": {"cell_A": [[8.323, 0.0, 0.0], [0.0, 11.77, 0.0], [0.0, 0.0, 8.375]], "symbols": ["Zn", "S", "Zn", "S", "Zn", "Te", "Zn", "Te", "Zn", "Te", "Zn", "S", "Zn", "Te", "Zn", "S", "Zn", "Te", "Zn", "Te", "Zn", "Te", "Zn", "Te", "Zn", "Te", "Zn", "Te", "Zn", "Te", "Zn", "Te"], "positions_A": [[0.0, 0.0, 1.047], [0.0, 1.471, 3.141], [2.081, 2.942, 3.141], [2.081, 4.414, 1.047], [0.0, 0.0, 5.234], [0.0, 1.471, 7.328], [2.081, 2.942, 7.328], [2.081, 4.414, 5.234], [0.0, 5.885, 1.047], [0.0, 7.356, 3.141], [2.081, 8.828, 3.141], [2.081, 10.299, 1.047], [0.0, 5.885, 5.234], [0.0, 7.356, 7.328], [2.081, 8.828, 7.328], [2.081, 10.299, 5.234], [4.161, 0.0, 1.047], [4.161, 1.471, 3.141], [6.242, 2.942, 3.141], [6.242, 4.414, 1.047], [4.161, 0.0, 5.234], [4.161, 1.471, 7.328], [6.242, 2.942, 7.328], [6.242, 4.414, 5.234], [4.161, 5.885, 1.047], [4.161, 7.356, 3.141], [6.242, 8.828, 3.141], [6.242, 10.299, 1.047], [4.161, 5.885, 5.234], [4.161, 7.356, 7.328], [6.242, 8.828, 7.328], [6.242, 10.299, 5.234]]}, "structure_after_relaxing": {"cell_A": [[8.323, 0.0, 0.0], [0.0, 11.77, 0.0], [0.0, 0.0, 8.383]], "symbols": ["Zn", "S", "Zn", "S", "Zn", "Te", "Zn", "Te", "Zn", "Te", "Zn", "S", "Zn", "Te", "Zn", "S", "Zn", "Te", "Zn", "Te", "Zn", "Te", "Zn", "Te", "Zn", "Te", "Zn", "Te", "Zn", "Te", "Zn", "Te"], "positions_A": [[0.159, 0.004, 1.202], [0.098, 1.418, 3.113], [1.943, 2.923, 2.993], [2.057, 4.367, 1.089], [0.183, 0.046, 5.082], [0.081, 1.409, 7.356], [2.067, 3.076, 7.506], [2.057, 4.349, 5.216], [0.174, 5.782, 1.057], [0.078, 7.399, 3.115], [2.07, 9.1, 3.138], [2.039, 10.333, 1.072], [0.026, 5.936, 5.248], [0.084, 7.401, 7.377], [2.059, 9.124, 7.326], [2.04, 10.34, 5.205], [3.981, -0.131, 1.06], [4.106, 1.438, 3.122], [6.427, 2.726, 3.127], [6.263, 4.369, 1.074], [3.967, -0.093, 5.229], [4.081, 1.424, 7.358], [6.253, 2.859, 7.333], [6.27, 4.36, 5.201], [3.984, 5.762, 1.065], [4.07, 7.399, 3.112], [6.234, 8.797, 3.127], [6.263, 10.359, 1.075], [4.137, 5.891, 5.222], [4.088, 7.405, 7.362], [6.265, 8.847, 7.353], [6.267, 10.359, 5.215]]}}, "superlattice_before_relaxing": {"cell_A": [[8.323, 0.0, 0.0], [0.0, 11.77, 0.0], [0.0, 0.0, 33.999]], "symbols": ["In", "As", "In", "As", "In", "As", "In", "As", "In", "As", "In", "As", "In", "As", "In", "As", "In", "As", "In", "As", "Al", "As", "Al", "As", "In", "As", "In", "As", "Al", "As", "In", "As", "In", "As", "In", "As", "In", "As", "In", "As", "In", "As", "In", "As", "In", "As", "In", "As", "In", "As", "In", "As", "Al", "As", "Al", "As", "In", "As", "In", "As", "Al", "As", "In", "As", "Zn", "S", "Zn", "S", "Zn", "Te", "Zn", "Te", "Zn", "Te", "Zn", "S", "Zn", "Te", "Zn", "S", "Zn", "Te", "Zn", "Te", "Zn", "Te", "Zn", "Te", "Zn", "Te", "Zn", "Te", "Zn", "Te", "Zn", "Te", "Zn", "S", "Zn", "S", "Zn", "Te", "Zn", "Te", "Zn", "Te", "Zn", "S", "Zn", "Te", "Zn", "S", "Zn", "Te", "Zn", "Te", "Zn", "Te", "Zn", "Te", "Zn", "Te", "Zn", "Te", "Zn", "Te", "Zn", "Te"], "positions_A": [[8.307, 0.046, 1.052], [8.323, 1.483, 3.235], [2.122, 2.962, 3.271], [2.09, 4.368, 1.079], [8.309, 0.05, 5.403], [8.226, 1.572, 7.527], [2.118, 2.958, 7.502], [2.176, 4.487, 5.387], [8.295, 5.871, 1.06], [8.315, 7.336, 3.238], [2.123, 8.842, 3.272], [2.092, 10.281, 1.072], [8.298, 5.878, 5.401], [0.001, 7.367, 7.532], [2.121, 8.854, 7.503], [2.18, 10.4, 5.396], [4.176, 0.053, 1.056], [4.165, 1.363, 3.334], [6.203, 2.97, 3.267], [6.225, 4.276, 0.973], [4.178, 0.039, 5.401], [4.261, 1.452, 7.432], [6.204, 2.95, 7.505], [6.142, 4.393, 5.491], [4.183, 5.882, 1.062], [4.175, 7.217, 3.338], [6.204, 8.842, 3.27], [6.23, 10.254, 1.077], [4.182, 5.865, 5.403], [4.16, 7.246, 7.433], [6.202, 8.847, 7.501], [6.144, 10.374, 5.385], [8.307, 0.046, 9.668], [8.323, 1.483, 11.851], [2.122, 2.962, 11.887], [2.09, 4.368, 9.695], [8.309, 0.05, 14.02], [8.226, 1.572, 16.143], [2.118, 2.958, 16.119], [2.176, 4.487, 14.003], [8.295, 5.871, 9.676], [8.315, 7.336, 11.854], [2.123, 8.842, 11.888], [2.092, 10.281, 9.688], [8.298, 5.878, 14.018], [0.001, 7.367, 16.148], [2.121, 8.854, 16.12], [2.18, 10.4, 14.012], [4.176, 0.053, 9.672], [4.165, 1.363, 11.95], [6.203, 2.97, 11.883], [6.225, 4.276, 9.59], [4.178, 0.039, 14.018], [4.261, 1.452, 16.049], [6.204, 2.95, 16.121], [6.142, 4.393, 14.108], [4.183, 5.882, 9.678], [4.175, 7.217, 11.954], [6.204, 8.842, 11.886], [6.23, 10.254, 9.693], [4.182, 5.865, 14.02], [4.16, 7.246, 16.049], [6.202, 8.847, 16.117], [6.144, 10.374, 14.001], [0.159, 0.004, 18.434], [0.098, 1.418, 20.345], [1.943, 2.923, 20.225], [2.057, 4.367, 18.321], [0.183, 0.046, 22.315], [0.081, 1.409, 24.589], [2.067, 3.076, 24.738], [2.057, 4.349, 22.449], [0.174, 5.782, 18.29], [0.078, 7.399, 20.347], [2.07, 9.1, 20.371], [2.039, 10.333, 18.304], [0.026, 5.936, 22.48], [0.084, 7.401, 24.61], [2.059, 9.124, 24.558], [2.04, 10.34, 22.437], [3.981, 11.639, 18.293], [4.106, 1.438, 20.354], [6.427, 2.726, 20.359], [6.263, 4.369, 18.306], [3.967, 11.677, 22.461], [4.081, 1.424, 24.59], [6.253, 2.859, 24.565], [6.27, 4.36, 22.433], [3.984, 5.762, 18.298], [4.07, 7.399, 20.345], [6.234, 8.797, 20.36], [6.263, 10.359, 18.307], [4.137, 5.891, 22.455], [4.088, 7.405, 24.594], [6.265, 8.847, 24.586], [6.267, 10.359, 22.447], [0.159, 0.004, 26.817], [0.098, 1.418, 28.729], [1.943, 2.923, 28.608], [2.057, 4.367, 26.704], [0.183, 0.046, 30.698], [0.081, 1.409, 32.972], [2.067, 3.076, 33.121], [2.057, 4.349, 30.832], [0.174, 5.782, 26.673], [0.078, 7.399, 28.73], [2.07, 9.1, 28.754], [2.039, 10.333, 26.688], [0.026, 5.936, 30.863], [0.084, 7.401, 32.993], [2.059, 9.124, 32.941], [2.04, 10.34, 30.82], [3.981, 11.639, 26.676], [4.106, 1.438, 28.737], [6.427, 2.726, 28.742], [6.263, 4.369, 26.689], [3.967, 11.677, 30.844], [4.081, 1.424, 32.973], [6.253, 2.859, 32.948], [6.27, 4.36, 30.816], [3.984, 5.762, 26.681], [4.07, 7.399, 28.728], [6.234, 8.797, 28.743], [6.263, 10.359, 26.69], [4.137, 5.891, 30.838], [4.088, 7.405, 32.977], [6.265, 8.847, 32.969], [6.267, 10.359, 30.83]]}, "superlattice_after_relaxing": {"cell_A": [[8.323, 0.0, 0.0], [0.0, 11.77, 0.0], [0.0, 0.0, 33.999]], "symbols": ["In", "As", "In", "As", "In", "As", "In", "As", "In", "As", "In", "As", "In", "As", "In", "As", "In", "As", "In", "As", "Al", "As", "Al", "As", "In", "As", "In", "As", "Al", "As", "In", "As", "In", "As", "In", "As", "In", "As", "In", "As", "In", "As", "In", "As", "In", "As", "In", "As", "In", "As", "In", "As", "Al", "As", "Al", "As", "In", "As", "In", "As", "Al", "As", "In", "As", "Zn", "S", "Zn", "S", "Zn", "Te", "Zn", "Te", "Zn", "Te", "Zn", "S", "Zn", "Te", "Zn", "S", "Zn", "Te", "Zn", "Te", "Zn", "Te", "Zn", "Te", "Zn", "Te", "Zn", "Te", "Zn", "Te", "Zn", "Te", "Zn", "S", "Zn", "S", "Zn", "Te", "Zn", "Te", "Zn", "Te", "Zn", "S", "Zn", "Te", "Zn", "S", "Zn", "Te", "Zn", "Te", "Zn", "Te", "Zn", "Te", "Zn", "Te", "Zn", "Te", "Zn", "Te", "Zn", "Te"], "positions_A": [[8.341, -0.091, 1.238], [8.329, 1.504, 3.295], [2.132, 2.985, 3.275], [2.097, 4.34, 1.046], [8.321, 0.06, 5.465], [8.238, 1.563, 7.602], [2.126, 2.955, 7.557], [2.186, 4.472, 5.431], [8.334, 5.847, 1.241], [8.326, 7.361, 3.354], [2.137, 8.844, 3.271], [2.102, 10.172, 0.991], [8.312, 5.868, 5.49], [0.017, 7.367, 7.605], [2.13, 8.866, 7.544], [2.19, 10.402, 5.418], [4.154, -0.066, 1.287], [4.174, 1.388, 3.443], [6.21, 3.004, 3.315], [6.239, 4.333, 1.053], [4.186, 0.043, 5.488], [4.27, 1.452, 7.51], [6.218, 2.942, 7.571], [6.152, 4.387, 5.566], [4.163, 5.87, 1.217], [4.183, 7.23, 3.452], [6.209, 8.855, 3.298], [6.233, 10.199, 1.073], [4.186, 5.855, 5.495], [4.164, 7.248, 7.51], [6.215, 8.842, 7.54], [6.154, 10.378, 5.429], [8.32, 0.04, 9.75], [8.319, 1.455, 11.952], [2.125, 2.927, 11.948], [2.1, 4.352, 9.762], [8.313, 0.038, 14.146], [8.265, 1.524, 16.299], [2.113, 2.945, 16.12], [2.181, 4.496, 14.037], [8.31, 5.862, 9.741], [8.314, 7.335, 11.908], [2.129, 8.825, 11.957], [2.102, 10.271, 9.753], [8.312, 5.896, 14.078], [0.053, 7.29, 16.269], [2.111, 8.855, 16.202], [2.186, 10.39, 14.091], [4.184, 0.045, 9.735], [4.185, 1.349, 12.006], [6.216, 2.972, 11.931], [6.235, 4.276, 9.646], [4.18, 0.034, 14.075], [4.225, 1.401, 16.113], [6.215, 2.84, 16.075], [6.149, 4.395, 14.151], [4.188, 5.877, 9.749], [4.196, 7.221, 12.014], [6.217, 8.86, 11.925], [6.24, 10.254, 9.73], [4.177, 5.881, 14.082], [4.101, 7.16, 16.174], [6.208, 8.68, 16.102], [6.146, 10.341, 14.074], [0.15, 0.126, 18.286], [0.097, 1.417, 20.305], [1.939, 2.924, 20.203], [2.044, 4.366, 18.303], [0.171, 0.045, 22.258], [0.063, 1.425, 24.519], [2.057, 3.08, 24.678], [2.057, 4.37, 22.399], [0.158, 5.8, 18.159], [0.074, 7.403, 20.261], [2.062, 9.129, 20.348], [2.054, 10.425, 18.325], [0.022, 5.949, 22.403], [0.072, 7.408, 24.545], [2.052, 9.123, 24.508], [2.034, 10.351, 22.402], [3.996, 11.768, 18.084], [4.103, 1.438, 20.265], [6.431, 2.701, 20.323], [6.243, 4.339, 18.253], [3.962, 11.684, 22.376], [4.069, 1.428, 24.518], [6.233, 2.874, 24.505], [6.261, 4.375, 22.364], [3.964, 5.77, 18.162], [4.057, 7.409, 20.234], [6.227, 8.797, 20.317], [6.257, 10.415, 18.294], [4.133, 5.919, 22.358], [4.081, 7.408, 24.522], [6.253, 8.852, 24.543], [6.257, 10.358, 22.401], [0.147, 0.009, 26.733], [0.093, 1.435, 28.637], [1.939, 2.943, 28.538], [2.04, 4.379, 26.633], [0.15, 0.051, 30.582], [0.024, 1.433, 32.842], [2.065, 3.022, 33.044], [2.049, 4.341, 30.769], [0.149, 5.788, 26.607], [0.069, 7.398, 28.676], [2.06, 9.105, 28.672], [2.034, 10.345, 26.617], [0.012, 5.92, 30.806], [0.034, 7.452, 32.898], [2.068, 9.111, 32.781], [2.029, 10.368, 30.706], [3.972, 11.657, 26.615], [4.098, 1.451, 28.686], [6.424, 2.735, 28.692], [6.242, 4.375, 26.637], [3.973, 11.676, 30.789], [4.142, 1.457, 32.921], [6.262, 2.997, 33.036], [6.27, 4.346, 30.786], [3.964, 5.772, 26.611], [4.054, 7.394, 28.671], [6.22, 8.79, 28.7], [6.251, 10.362, 26.648], [4.146, 5.857, 30.769], [4.134, 7.457, 32.85], [6.256, 8.973, 33.007], [6.259, 10.363, 30.779]]}, "run_times": ["r²SCAN+rVV10 relaxation of a strained layer in VASP, 2 runs (32 atoms): 1,580 to 2,609 s each on 16 vCPUs (AMD EPYC, Intel Xeon).", "r²SCAN and HSE06 levels of a strained layer in VASP, 2 runs (32 atoms): 1,394 to 1,694 s each on 16 vCPUs (AMD EPYC, Intel Xeon).", "r²SCAN levels of a strained layer, without and with spin–orbit coupling, in VASP, 2 runs (32 atoms): 645 to 1,027 s each on 16 vCPUs (AMD EPYC).", "r²SCAN relaxation of the superlattice in VASP (128 atoms): 3,925 s on 60 vCPUs (AMD EPYC)."]}